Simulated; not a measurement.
{"film": "amorphous In–Ga–Zn oxide (In:Ga:Zn = 2:2:1)", "defect": "one added H", "method": "Plane-wave PAW DFT in VASP 6.6.1, with the potentials In_d, Ga_d_GW, Zn, O and H, at 450 eV, in a periodic amorphous cell of about 72 metal atoms, made self-consistent at the one k-point (¼, ¼, ¼). Each run begins with a rough one in PBEsol, which in a charged cell gives a BRMIX warning, as it starts from neutral atoms. Every run is a single point at a structure that r²SCAN relaxed in our DFT code, in a cell that a learned potential had quenched. A defect's structure is a minimum from a search about one site. It needn't be the lowest there, nor its charge the stable one. The cell has one defect for about 100 O, and a uniform background cancels any charge. Its O are matched to the perfect film's by the least movement, which also names any vacant site, and a distance from the defect is from the nearest of that site and its H. r²SCAN and LAK are meta-GGAs, and HSE06 is a screened hybrid. A quadrupole coupling, as NMR sees it, is C_Q = eQV_zz/h, where V_zz is the largest principal value in size of the electric field gradient at the nucleus, with the atoms at rest and no spin. η is that tensor's asymmetry, from 0 to 1, and near 1 the sign of C_Q means little. Q is 2.85783 for ²H, −25.58 for ¹⁷O, 772 for ¹¹⁵In, 107 for ⁷¹Ga and 122 for ⁶⁷Zn, in mb (Pyykkö, Mol. Phys. 116, 1328, 2018), the last good to 8%. The cores are frozen, so their polarisation is left out. The atoms described are any H, any hydroxyl's O, the nearest metal to any H on metal and, where electrons are trapped, the nearby metal or pair of metals whose spheres gain most s electrons in r²SCAN. Beside an H, those must also match the metals that hold the electrons in our DFT code. If that leaves no O or no metal, the most changed one is added, which is that within 4 Å whose 1s level the defect moves most, up or down. In, Ga and Zn count as bonded to O within 2.65, 2.35 and 2.5 Å, and to H within 2.45, 2.2 and 2.25, and H to O within 1.3.", "film's_making": "The film is modelled by 8 cubic, periodic and stoichiometric cells of 168 atoms, with no surface and no hydrogen of their own. A learned potential cooled each from a melt, at 10 K/ps from 1,900 to 700 K, at no pressure. r²SCAN relaxed the cells to zero pressure, though a cube keeps a shear stress of about 1 GPa, and aged them: it put a vacancy (neutral, and +2) or a proton at each O, or a hydride beside each metal atom, relaxed, undid that and relaxed again, and kept any form that was over 0.04 eV lower with no O–O or metal–metal bond. A wider search can still find lower ones. A sputtered or ALD film isn't made so, and its structure may differ.", "known_errors": "Against PySCF's r²SCAN with all electrons in 11 small molecules, the gradients at In, Ga and Zn were on average 10 to 12% too small with the usual potentials, and 2 to 4% with semicore ones, which free the next s and p shells. With either they were about 4% too small at O, and 3% too large at H. In four cells of amorphous InGaZnO₄, semicore potentials raised In's by 10%, Ga's by 9% and Zn's by 4%. No value here is corrected for that. In five defects' cells with the usual potentials, a cutoff of 600 eV or four k-points moved an element's in r²SCAN by under 1% on average. No larger cell was tried, and no second code has repeated a film.", "lab_check": "Against seven measured couplings of Zn, Ga and O in crystalline oxides and hydroxides, r²SCAN's median miss was 20%, which misses our bar of 15%, LAK's 20% and HSE06's 18%. r²SCAN's were 20 to 26% too small at three Ga, 43% at the one Zn, and up to 17% too large at three O. With semicore potentials, which we tried afterwards, its median miss was 18%. We found none at In or H, or in a film.", "series": "Quadrupole couplings: added H atoms in amorphous In–Ga–Zn oxide (In:Ga:Zn = 2:2:1)", "cell": {"name": "cell 1, site 90, from a later search", "atoms_with_no_defect": "In28 Ga28 Zn14 O98", "side_Å": 12.92, "film's_density_g/cm³": 5.88}, "charge": "+1", "hydrogen_is": "a hydroxyl", "atoms_within_4_Å_of_the_defect_or_described_below,_by_their_numbers_in_this_cell,_xyz_in_Å": "H 168: 0.00 0.00 0.00; O 167: -0.49 -0.02 -0.86; O 132: 0.98 -0.22 1.49; O 159: -0.03 -2.64 0.18; In 21: 0.32 -1.95 -1.86; Zn 56: -1.87 -2.06 0.78; O 123: -2.66 -0.42 1.14; In 11: -0.27 1.74 -2.40; Zn 58: 0.39 1.08 2.75; In 16: -2.83 0.08 -0.94; O 106: 2.99 -0.41 -0.54; In 0: 1.34 -2.33 1.74; O 160: -0.54 3.07 -0.80; O 71: 1.21 -0.38 -2.98; In 14: 2.95 0.57 1.31; O 103: -1.43 1.93 2.35; O 90: -2.02 0.55 -2.83; O 145: -2.88 -2.02 -1.12; In 1: -2.08 2.99 0.59; Ga 46: -2.70 0.59 2.63; In 15: 2.96 0.64 -2.46; O 72: 1.73 2.35 -2.61", "about_this_form": ["The film doesn't go back once this defect is undone, so its changes include a lasting rearrangement."], "nuclei": [{"nucleus": "²H of atom 168", "is": "a hydroxyl's H", "neighbours_(and_how_many_O_each_metal_has)": "nearest O at 0.989 and 1.80 Å; its O has In at 2.32 Å (6 O), In at 2.34 Å (5 O), In at 2.35 Å (6 O)", "C_Q_MHz": {"r²SCAN": 0.222, "LAK": 0.221, "HSE06": 0.223}, "η": {"r²SCAN": 0.02, "LAK": 0.02, "HSE06": 0.02}}, {"nucleus": "¹⁷O of atom 167", "is": "a hydroxyl's O", "neighbours_(and_how_many_O_each_metal_has)": "In at 2.32 Å (6 O), In at 2.34 Å (5 O), In at 2.35 Å (6 O); H at 0.989 Å", "from_the_defect_Å": 0.99, "in_the_perfect_film": "Zn at 1.94 Å (4 O), In at 2.17 Å (5 O), In at 2.23 Å (6 O), In at 2.29 Å (6 O)", "moved_from_there_Å": 0.91, "in_the_perfect_film_in_r²SCAN": {"C_Q_MHz": -2.59, "η": 0.65}, "C_Q_MHz": {"r²SCAN": -4.42, "LAK": -4.66, "HSE06": -4.46}, "η": {"r²SCAN": 0.44, "LAK": 0.4, "HSE06": 0.45}}, {"nucleus": "⁶⁷Zn of atom 56", "is": "the most changed metal within 4 Å", "neighbours": "O at 1.85, 1.93, 2.03 and 2.15 Å; nearest metal Ga at 2.71 Å", "from_the_defect_Å": 2.89, "in_the_perfect_film": "O at 1.92, 1.94, 1.94 and 2.07 Å; nearest metal In at 3.03 Å", "moved_from_there_Å": 2.12, "in_the_perfect_film_in_r²SCAN": {"C_Q_MHz": 18.2, "η": 0.55}, "C_Q_MHz": {"r²SCAN": -33.2, "LAK": -33.3, "HSE06": -34.9}, "η": {"r²SCAN": 0.58, "LAK": 0.58, "HSE06": 0.54}}], "other_atoms_within_4_Å": {"columns": "the atom (and its neighbours), its distance from the defect in Å, C_Q in MHz in the perfect film in r²SCAN, the same here in r²SCAN, LAK and HSE06, and η here in r²SCAN", "rows": ["O 132 (In2Zn, was In2Zn2) 1.80 3.02 3.69 3.45 3.82 0.48", "O 159 (In2GaZn) 2.64 3.20 2.00 1.88 2.13 0.90", "In 21 (6 O) 2.71 -222 -220 -219 -231 0.36", "O 123 (InGaZn) 2.93 5.32 5.23 4.87 5.43 0.54", "In 11 (6 O, was 5 O) 2.98 161 -185 -182 -195 0.13", "Zn 58 (4 O) 2.98 -22.4 -23.6 24.0 -24.7 0.99", "In 16 (5 O) 2.98 -249 387 384 408 0.29", "O 106 (In2Ga) 3.06 4.69 4.96 4.61 5.22 0.23", "In 0 (5 O) 3.20 -224 178 177 188 0.81", "O 160 (In3) 3.22 5.08 5.15 4.65 5.50 0.16", "O 71 (In4, was In3) 3.24 4.46 2.49 2.24 2.70 0.36", "In 14 (5 O, was 6 O) 3.27 209 121 120 127 0.32", "O 103 (InGaZn2) 3.36 3.35 3.25 3.09 3.43 0.39", "O 90 (In2Ga) 3.51 6.09 5.00 4.73 5.15 0.15", "O 145 (InGaZn, was InGa2) 3.69 3.31 4.84 4.52 5.06 0.76", "In 1 (5 O) 3.69 -215 -115 -112 -120 0.05", "Ga 46 (4 O) 3.81 -18.2 15.9 15.8 16.4 0.90", "In 15 (6 O) 3.90 -166 213 210 223 0.91", "O 72 (In2Ga) 3.91 5.11 5.63 5.12 5.93 0.50"]}, "run_times": ["r²SCAN ground state, with core levels and field gradients, in VASP, 2 runs (168 to 169 atoms): 682 to 822 s each on 16 vCPUs (AMD EPYC, Intel Xeon).", "LAK ground state, with core levels and field gradients, in VASP (169 atoms): 789 s on 16 vCPUs (AMD EPYC).", "HSE06 ground state, with core levels and field gradients, in VASP (169 atoms): 2,221 s on 16 vCPUs (Intel Xeon)."]}